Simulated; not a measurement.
{"material": "amorphous Si₀.₆Be₀.₄O₁.₆ on GaN", "family": "amorphous insulators on GaN and silicon carbide", "design": {"channel": "GaN", "host": "Si", "guest": "Be", "share": 0.4, "nitrogen": 0}, "what": "one periodic stack of amorphous Si₀.₆Be₀.₄O₁.₆ and GaN(0001), with two interfaces", "formula": "Be20Ga120H18N120O89Si30", "method": "Quenched from the melt with the learned potential PET-MAD, and partly relaxed in r²SCAN with the channel's inner planes held. The barriers use this stack's line-up, HSE06 edges for the channel, and dielectric-dependent PBE0 edges for the vibrating glass. The channel is two mirrored halves, whose backs are capped with hydrogen and face each other across a gap.", "check_against_measurements": {"summary": "Barriers for holes were compared with 18 photoemission values from three groups, mostly of simple oxides on GaN. A change of insulator within one group's values was 0.63 eV off, against 1.03 eV for predicting no change, but among the metal oxides alone it was hardly better than predicting no change. Barriers for electrons failed the same check (1.6 eV off, no better than no change), and oxynitrides, the interface's own dipole and the other properties are unchecked.", "properties": {"barrier for holes": {"bar": "missed, with an error in a change of 0.63 eV, where 0.5 was allowed and predicting no change gives 1.03", "least_change_taken_as_resolved": "0.65 eV"}}, "failed": {"barrier for electrons": "an error in a change of 1.63 eV, against a bar of 0.50 and 1.60 for predicting no change"}}, "known_limit": "Against 12 measured cases on GaN and SiC, ten of this method's conduction edges were within about 0.8 eV, as often high as low. MgO's was about 3 eV too low, and that of an oxide of Al and Ti 1.5 eV too high. So a change in the barrier for electrons between insulators was no better than predicting none.", "caveats": ["By our own rule, a cell is partly crystallised if its cations' strongest Bragg peak is over half a perfect crystal's. Glassy ones have 0.15 to 0.4 of it, and some lie between.", "The hybrid's gaps of these glasses can miss those of real films by about 2 eV either way. Silica's is 9.9 eV against a measured 8.9 (Afanas'ev and Stesmans, 2000), and MgO's barriers on GaN are 2.3 eV for holes and 0.1 for electrons, against a measured 1.2 and 2.8 (Supardan and colleagues, 2019)."], "against_photoemission": "This very pair wasn't compared. In the check's SiO₂ on GaN, the barrier for holes is within 0.1 eV of the median of 2 series of measurements (whose values span 1.2 eV). This design may miss by another amount.", "quench_ps": 13.8, "partly_crystallised": false, "strongest_bragg_peak_of_the_cations": 0.179, "barriers_ev": {"electrons": 3.872, "holes": 2.243}, "r2scan_gap_at_one_k_point_ev": 2.056, "largest_force_left_ev_angstrom": 0.096, "structure_from_learned_potential": {"lattice_angstrom": [[9.567, 5.524, 0.0], [-9.567, 5.524, 0.0], [0.0, 0.0, 47.175]], "sites_fractional": [["Ga", 0.994, 0.5007, 0.5987], ["Ga", 0.1556, 0.8282, 0.597], ["Ga", 0.9941, 0.9965, 0.5921], ["Ga", 0.1621, 0.3343, 0.5947], ["Ga", 0.3313, 0.6809, 0.5971], ["Ga", 0.3264, 0.1686, 0.597], ["Ga", 0.4952, 0.4987, 0.596], ["Ga", 0.6691, 0.8401, 0.5877], ["Ga", 0.4929, 0.005, 0.5938], ["Ga", 0.666, 0.3304, 0.5954], ["Ga", 0.8271, 0.6634, 0.5923], ["Ga", 0.8273, 0.1644, 0.5919], ["N", 0.1605, 0.6653, 0.5824], ["N", 0.3219, 0.9986, 0.5829], ["N", 0.1634, 0.1663, 0.5812], ["N", 0.3309, 0.5083, 0.5834], ["N", 0.5006, 0.8397, 0.5813], ["N", 0.4957, 0.3295, 0.5827], ["N", 0.6618, 0.6685, 0.5803], ["N", 0.8338, 0.0029, 0.578], ["N", 0.6606, 0.1662, 0.579], ["N", 0.8278, 0.4979, 0.5812], ["N", 0.9943, 0.829, 0.5793], ["N", 0.9955, 0.3351, 0.5821], ["Ga", 0.1649, 0.6661, 0.5409], ["Ga", 0.3305, 0.9997, 0.5406], ["Ga", 0.1672, 0.1669, 0.5398], ["Ga", 0.3334, 0.502, 0.5409], ["Ga", 0.4983, 0.8338, 0.5391], ["Ga", 0.4997, 0.332, 0.5406], ["Ga", 0.6662, 0.6655, 0.5388], ["Ga", 0.8347, 0.0014, 0.5376], ["Ga", 0.6657, 0.167, 0.5389], ["Ga", 0.8331, 0.4988, 0.54], ["Ga", 0.0, 0.8325, 0.5391], ["Ga", 0.9999, 0.3348, 0.5403], ["N", 0.0, 0.5, 0.5261], ["N", 0.1667, 0.8333, 0.5261], ["N", 0.0, 0.0, 0.5261], ["N", 0.1667, 0.3333, 0.5261], ["N", 0.3333, 0.6667, 0.5261], ["N", 0.3333, 0.1667, 0.5261], ["N", 0.5, 0.5, 0.5261], ["N", 0.6667, 0.8333, 0.5261], ["N", 0.5, 0.0, 0.5261], ["N", 0.6667, 0.3333, 0.5261], ["N", 0.8333, 0.6667, 0.5261], ["N", 0.8333, 0.1667, 0.5261], ["Ga", 0.0, 0.5, 0.4846], ["Ga", 0.1667, 0.8333, 0.4846], ["Ga", 0.0, 0.0, 0.4846], ["Ga", 0.1667, 0.3333, 0.4846], ["Ga", 0.3333, 0.6667, 0.4846], ["Ga", 0.3333, 0.1667, 0.4846], ["Ga", 0.5, 0.5, 0.4846], ["Ga", 0.6667, 0.8333, 0.4846], ["Ga", 0.5, 0.0, 0.4846], ["Ga", 0.6667, 0.3333, 0.4846], ["Ga", 0.8333, 0.6667, 0.4846], ["Ga", 0.8333, 0.1667, 0.4846], ["N", 0.1667, 0.6667, 0.4711], ["N", 0.3333, 1.0, 0.4711], ["N", 0.1667, 0.1667, 0.4711], ["N", 0.3333, 0.5, 0.4711], ["N", 0.5, 0.8333, 0.4711], ["N", 0.5, 0.3333, 0.4711], ["N", 0.6667, 0.6667, 0.4711], ["N", 0.8333, 1.0, 0.4711], ["N", 0.6667, 0.1667, 0.4711], ["N", 0.8333, 0.5, 0.4711], ["N", 0.0, 0.8333, 0.4711], ["N", 1.0, 0.3333, 0.4711], ["Ga", 0.1667, 0.6667, 0.4296], ["Ga", 0.3333, 1.0, 0.4296], ["Ga", 0.1667, 0.1667, 0.4296], ["Ga", 0.3333, 0.5, 0.4296], ["Ga", 0.5, 0.8333, 0.4296], ["Ga", 0.5, 0.3333, 0.4296], ["Ga", 0.6667, 0.6667, 0.4296], ["Ga", 0.8333, 1.0, 0.4296], ["Ga", 0.6667, 0.1667, 0.4296], ["Ga", 0.8333, 0.5, 0.4296], ["Ga", 0.0, 0.8333, 0.4296], ["Ga", 1.0, 0.3333, 0.4296], ["N", 0.0, 0.5, 0.416], ["N", 0.1667, 0.8333, 0.416], ["N", 0.0, 0.0, 0.416], ["N", 0.1667, 0.3333, 0.416], ["N", 0.3333, 0.6667, 0.416], ["N", 0.3333, 0.1667, 0.416], ["N", 0.5, 0.5, 0.416], ["N", 0.6667, 0.8333, 0.416], ["N", 0.5, 0.0, 0.416], ["N", 0.6667, 0.3333, 0.416], ["N", 0.8333, 0.6667, 0.416], ["N", 0.8333, 0.1667, 0.416], ["Ga", 0.0, 0.5, 0.3745], ["Ga", 0.1667, 0.8333, 0.3745], ["Ga", 0.0, 0.0, 0.3745], ["Ga", 0.1667, 0.3333, 0.3745], ["Ga", 0.3333, 0.6667, 0.3745], ["Ga", 0.3333, 0.1667, 0.3745], ["Ga", 0.5, 0.5, 0.3745], ["Ga", 0.6667, 0.8333, 0.3745], ["Ga", 0.5, 0.0, 0.3745], ["Ga", 0.6667, 0.3333, 0.3745], ["Ga", 0.8333, 0.6667, 0.3745], ["Ga", 0.8333, 0.1667, 0.3745], ["N", 0.1667, 0.6667, 0.361], ["N", 0.3333, 1.0, 0.361], ["N", 0.1667, 0.1667, 0.361], ["N", 0.3333, 0.5, 0.361], ["N", 0.5, 0.8333, 0.361], ["N", 0.5, 0.3333, 0.361], ["N", 0.6667, 0.6667, 0.361], ["N", 0.8333, 1.0, 0.361], ["N", 0.6667, 0.1667, 0.361], ["N", 0.8333, 0.5, 0.361], ["N", 0.0, 0.8333, 0.361], ["N", 1.0, 0.3333, 0.361], ["H", 0.3333, 1.0, 0.3394], ["H", 0.1667, 0.1667, 0.3394], ["H", 0.3333, 0.5, 0.3394], ["H", 0.5, 0.8333, 0.3394], ["H", 0.6667, 0.6667, 0.3394], ["H", 0.6667, 0.1667, 0.3394], ["H", 0.8333, 0.5, 0.3394], ["H", 0.0, 0.8333, 0.3394], ["H", 1.0, 0.3333, 0.3394], ["Ga", 0.0055, 0.508, 0.001], ["Ga", 0.1791, 0.8473, 0.9947], ["Ga", 0.004, 0.9974, 0.0011], ["Ga", 0.153, 0.3216, 0.9982], ["Ga", 0.3354, 0.6619, 0.9954], ["Ga", 0.3498, 0.178, 0.9993], ["Ga", 0.5012, 0.4993, 0.0016], ["Ga", 0.6741, 0.8377, 0.0065], ["Ga", 0.504, 0.004, 0.0016], ["Ga", 0.6793, 0.3398, 0.9997], ["Ga", 0.8377, 0.6677, 0.0012], ["Ga", 0.8316, 0.1677, 0.0023], ["N", 0.179, 0.6798, 0.0107], ["N", 0.338, 0.0054, 0.0127], ["N", 0.1749, 0.1667, 0.0122], ["N", 0.3255, 0.4931, 0.0119], ["N", 0.5018, 0.8323, 0.012], ["N", 0.5122, 0.3385, 0.0148], ["N", 0.6683, 0.6688, 0.0145], ["N", 0.84, 0.004, 0.016], ["N", 0.6673, 0.1672, 0.015], ["N", 0.8391, 0.5049, 0.0154], ["N", 0.0101, 0.834, 0.0124], ["N", 0.9979, 0.3358, 0.0144], ["Ga", 0.1692, 0.6699, 0.0534], ["Ga", 0.3325, 0.0002, 0.0545], ["Ga", 0.1687, 0.1677, 0.0544], ["Ga", 0.3311, 0.4991, 0.0539], ["Ga", 0.4981, 0.8323, 0.055], ["Ga", 0.5019, 0.3334, 0.0554], ["Ga", 0.6669, 0.6654, 0.056], ["Ga", 0.8353, 0.0017, 0.0567], ["Ga", 0.6669, 0.1675, 0.0557], ["Ga", 0.8337, 0.4998, 0.0556], ["Ga", 0.0024, 0.833, 0.0544], ["Ga", 0.0004, 0.3343, 0.0553], ["N", 0.0, 0.5, 0.0686], ["N", 0.1667, 0.8333, 0.0686], ["N", 0.0, 0.0, 0.0686], ["N", 0.1667, 0.3333, 0.0686], ["N", 0.3333, 0.6667, 0.0686], ["N", 0.3333, 0.1667, 0.0686], ["N", 0.5, 0.5, 0.0686], ["N", 0.6667, 0.8333, 0.0686], ["N", 0.5, 0.0, 0.0686], ["N", 0.6667, 0.3333, 0.0686], ["N", 0.8333, 0.6667, 0.0686], ["N", 0.8333, 0.1667, 0.0686], ["Ga", 0.0, 0.5, 0.1101], ["Ga", 0.1667, 0.8333, 0.1101], ["Ga", 0.0, 0.0, 0.1101], ["Ga", 0.1667, 0.3333, 0.1101], ["Ga", 0.3333, 0.6667, 0.1101], ["Ga", 0.3333, 0.1667, 0.1101], ["Ga", 0.5, 0.5, 0.1101], ["Ga", 0.6667, 0.8333, 0.1101], ["Ga", 0.5, 0.0, 0.1101], ["Ga", 0.6667, 0.3333, 0.1101], ["Ga", 0.8333, 0.6667, 0.1101], ["Ga", 0.8333, 0.1667, 0.1101], ["N", 0.1667, 0.6667, 0.1237], ["N", 0.3333, 1.0, 0.1237], ["N", 0.1667, 0.1667, 0.1237], ["N", 0.3333, 0.5, 0.1237], ["N", 0.5, 0.8333, 0.1237], ["N", 0.5, 0.3333, 0.1237], ["N", 0.6667, 0.6667, 0.1237], ["N", 0.8333, 1.0, 0.1237], ["N", 0.6667, 0.1667, 0.1237], ["N", 0.8333, 0.5, 0.1237], ["N", 0.0, 0.8333, 0.1237], ["N", 1.0, 0.3333, 0.1237], ["Ga", 0.1667, 0.6667, 0.1652], ["Ga", 0.3333, 1.0, 0.1652], ["Ga", 0.1667, 0.1667, 0.1652], ["Ga", 0.3333, 0.5, 0.1652], ["Ga", 0.5, 0.8333, 0.1652], ["Ga", 0.5, 0.3333, 0.1652], ["Ga", 0.6667, 0.6667, 0.1652], ["Ga", 0.8333, 1.0, 0.1652], ["Ga", 0.6667, 0.1667, 0.1652], ["Ga", 0.8333, 0.5, 0.1652], ["Ga", 0.0, 0.8333, 0.1652], ["Ga", 1.0, 0.3333, 0.1652], ["N", 0.0, 0.5, 0.1787], ["N", 0.1667, 0.8333, 0.1787], ["N", 0.0, 0.0, 0.1787], ["N", 0.1667, 0.3333, 0.1787], ["N", 0.3333, 0.6667, 0.1787], ["N", 0.3333, 0.1667, 0.1787], ["N", 0.5, 0.5, 0.1787], ["N", 0.6667, 0.8333, 0.1787], ["N", 0.5, 0.0, 0.1787], ["N", 0.6667, 0.3333, 0.1787], ["N", 0.8333, 0.6667, 0.1787], ["N", 0.8333, 0.1667, 0.1787], ["Ga", 0.0, 0.5, 0.2202], ["Ga", 0.1667, 0.8333, 0.2202], ["Ga", 0.0, 0.0, 0.2202], ["Ga", 0.1667, 0.3333, 0.2202], ["Ga", 0.3333, 0.6667, 0.2202], ["Ga", 0.3333, 0.1667, 0.2202], ["Ga", 0.5, 0.5, 0.2202], ["Ga", 0.6667, 0.8333, 0.2202], ["Ga", 0.5, 0.0, 0.2202], ["Ga", 0.6667, 0.3333, 0.2202], ["Ga", 0.8333, 0.6667, 0.2202], ["Ga", 0.8333, 0.1667, 0.2202], ["N", 0.1667, 0.6667, 0.2338], ["N", 0.3333, 1.0, 0.2338], ["N", 0.1667, 0.1667, 0.2338], ["N", 0.3333, 0.5, 0.2338], ["N", 0.5, 0.8333, 0.2338], ["N", 0.5, 0.3333, 0.2338], ["N", 0.6667, 0.6667, 0.2338], ["N", 0.8333, 1.0, 0.2338], ["N", 0.6667, 0.1667, 0.2338], ["N", 0.8333, 0.5, 0.2338], ["N", 0.0, 0.8333, 0.2338], ["N", 1.0, 0.3333, 0.2338], ["H", 0.3333, 1.0, 0.2554], ["H", 0.1667, 0.1667, 0.2554], ["H", 0.3333, 0.5, 0.2554], ["H", 0.5, 0.8333, 0.2554], ["H", 0.6667, 0.6667, 0.2554], ["H", 0.6667, 0.1667, 0.2554], ["H", 0.8333, 0.5, 0.2554], ["H", 0.0, 0.8333, 0.2554], ["H", 1.0, 0.3333, 0.2554], ["O", 0.38, 0.0839, 0.8553], ["O", 0.1147, 0.3797, 0.847], ["Be", 0.4063, 0.0704, 0.9456], ["O", 0.4932, 0.2572, 0.7629], ["Si", 0.2102, 0.2116, 0.9031], ["Be", 0.4138, 0.1208, 0.6532], ["O", 0.0987, 0.2603, 0.8952], ["O", 0.3163, 0.1836, 0.6405], ["O", 0.6213, 0.5702, 0.8683], ["O", 0.8028, 0.6416, 0.9645], ["Be", 0.6431, 0.3232, 0.7516], ["Si", 0.9791, 0.7185, 0.7866], ["Be", 0.6552, 0.6377, 0.642], ["O", 0.1613, 0.3072, 0.6323], ["O", 0.4227, 0.211, 0.9612], ["Si", 0.6783, 0.2671, 0.6944], ["O", 0.045, 0.2315, 0.9658], ["Si", 0.1582, 0.9186, 0.9229], ["Si", 0.8282, 0.4105, 0.8023], ["Be", 0.6809, 0.6908, 0.7878], ["O", 0.3014, 0.7867, 0.793], ["Si", 0.4512, 0.3519, 0.9422], ["O", 0.6684, 0.0947, 0.9156], ["Be", 0.126, 0.1365, 0.7352], ["Be", 0.7589, 0.5323, 0.7046], ["Si", 0.3817, 0.0058, 0.8847], ["O", 0.9514, 0.5677, 0.7941], ["Si", 0.6687, 0.1361, 0.6445], ["O", 0.2942, 0.9931, 0.7775], ["O", 0.679, 0.842, 0.7803], ["O", 0.8018, 0.1059, 0.7646], ["O", 0.7172, 0.4231, 0.821], ["Si", 0.4385, 0.695, 0.9289], ["Be", 0.0685, 0.1237, 0.8154], ["O", 0.8518, 0.5198, 0.922], ["O", 0.747, 0.0273, 0.821], ["O", 0.3061, 0.6978, 0.8453], ["O", 0.9377, 0.9454, 0.6285], ["Be", 0.1973, 0.9794, 0.8061], ["O", 0.4477, 0.3302, 0.8279], ["O", 0.5267, 0.776, 0.7273], ["O", 0.0566, 0.8439, 0.8106], ["O", 0.5347, 0.5062, 0.6325], ["Si", 0.0215, 0.243, 0.8654], ["O", 0.6098, 0.6072, 0.8166], ["O", 0.3642, 0.7147, 0.9013], ["Si", 0.2502, 0.8276, 0.7659], ["Si", 0.0868, 0.3903, 0.8135], ["Be", 0.9091, 0.8542, 0.8115], ["O", 0.5082, 0.092, 0.6305], ["O", 0.3011, 0.3096, 0.9287], ["O", 0.0994, 0.8295, 0.6339], ["O", 0.3459, 0.7928, 0.6293], ["O", 0.4954, 0.4755, 0.9643], ["Si", 0.5955, 0.5442, 0.7311], ["Be", 0.8426, 0.4307, 0.6504], ["O", 0.1967, 0.5306, 0.7994], ["Si", 0.6061, 0.563, 0.9028], ["O", 0.746, 0.1954, 0.6754], ["Si", 0.3442, 0.1318, 0.7563], ["O", 0.7996, 0.9465, 0.6894], ["O", 0.9792, 0.5111, 0.6363], ["O", 0.9922, 0.1075, 0.8463], ["O", 0.3555, 0.7498, 0.6845], ["Be", 0.6805, 0.9031, 0.6661], ["O", 0.0107, 0.7876, 0.9289], ["O", 0.0104, 0.5192, 0.9632], ["O", 0.9305, 0.8307, 0.6772], ["O", 0.7379, 0.3272, 0.9641], ["O", 0.6865, 0.4648, 0.7337], ["Si", 0.2838, 0.4136, 0.7135], ["O", 0.563, 0.4093, 0.9159], ["O", 0.573, 0.9547, 0.6611], ["O", 0.7007, 0.6391, 0.7042], ["O", 0.6832, 0.2309, 0.7273], ["O", 0.9067, 0.3204, 0.9253], ["O", 0.864, 0.2074, 0.8743], ["O", 0.3108, 0.8068, 0.7362], ["O", 0.2394, 0.9383, 0.9546], ["O", 0.597, 0.6266, 0.7587], ["Be", 0.7501, 0.7743, 0.6848], ["O", 0.4906, 0.595, 0.9155], ["O", 0.223, 0.8852, 0.8949], ["Si", 0.6474, 0.6963, 0.8463], ["O", 0.1628, 0.2984, 0.7349], ["O", 0.2747, 0.5524, 0.7191], ["O", 0.7561, 0.6888, 0.9126], ["O", 0.9215, 0.3429, 0.8127], ["O", 0.9392, 0.9994, 0.7972], ["O", 0.8858, 0.0727, 0.9193], ["O", 0.6575, 0.7578, 0.6583], ["Be", 0.5938, 0.4472, 0.8239], ["Si", 0.7898, 0.0044, 0.79], ["Si", 0.3694, 0.7229, 0.7176], ["O", 0.1097, 0.2684, 0.7974], ["O", 0.5804, 0.8431, 0.9388], ["Si", 0.9567, 0.823, 0.6425], ["O", 0.2729, 0.3523, 0.682], ["O", 0.7574, 0.3254, 0.7727], ["O", 0.2064, 0.1061, 0.8218], ["Si", 0.9639, 0.9885, 0.6905], ["O", 0.0832, 0.7663, 0.7595], ["O", 0.8154, 0.6728, 0.6328], ["Be", 0.3875, 0.0691, 0.6982], ["O", 0.8068, 0.8308, 0.8398], ["O", 0.4371, 0.4407, 0.7226], ["O", 0.0143, 0.0094, 0.7223], ["O", 0.7604, 0.0869, 0.6266], ["Si", 0.2123, 0.2406, 0.6558], ["O", 0.5153, 0.2059, 0.6839], ["O", 0.7212, 0.3085, 0.6326], ["Si", 0.9297, 0.0866, 0.952], ["Si", 0.42, 0.773, 0.869], ["Be", 0.834, 0.9901, 0.8399], ["Si", 0.3388, 0.1976, 0.8445], ["Si", 0.6275, 0.0039, 0.944], ["O", 0.3426, 0.9716, 0.671], ["O", 0.5605, 0.7643, 0.8596], ["O", 0.8392, 0.7303, 0.7868], ["Si", 0.8572, 0.6615, 0.9327], ["O", 0.4732, 0.9375, 0.8741], ["O", 0.4277, 0.0982, 0.9134], ["O", 0.2905, 0.2397, 0.8734], ["O", 0.5096, 0.0194, 0.9617], ["O", 0.7714, 0.0691, 0.9653], ["Be", 0.7619, 0.2092, 0.7549], ["O", 0.2141, 0.1595, 0.7631], ["O", 0.0832, 0.1061, 0.671], ["Si", 0.874, 0.4221, 0.9443], ["O", 0.3441, 0.6456, 0.9572], ["O", 0.9432, 0.9597, 0.9643], ["O", 0.1405, 0.0532, 0.9151], ["Be", 0.5945, 0.7685, 0.754], ["Si", 0.3979, 0.864, 0.6601], ["Be", 0.1803, 0.2779, 0.7692], ["O", 0.3182, 0.0714, 0.7246], ["Si", 0.8325, 0.1795, 0.9075], ["Be", 0.2722, 0.6726, 0.8143], ["O", 0.7782, 0.4357, 0.6841]]}, "structure_after_r2scan": {"lattice_angstrom": [[9.567, 5.524, 0.0], [-9.567, 5.524, 0.0], [0.0, 0.0, 47.175]], "sites_fractional": [["Ga", 0.9933, 0.4983, 0.5989], ["Ga", 0.1548, 0.8258, 0.5969], ["Ga", 0.9933, 0.9936, 0.5925], ["Ga", 0.1611, 0.3303, 0.595], ["Ga", 0.3299, 0.6775, 0.5969], ["Ga", 0.3263, 0.1658, 0.5972], ["Ga", 0.4947, 0.496, 0.5961], ["Ga", 0.6698, 0.84, 0.5886], ["Ga", 0.4925, 0.0026, 0.5936], ["Ga", 0.666, 0.3275, 0.5957], ["Ga", 0.826, 0.6609, 0.5923], ["Ga", 0.8268, 0.1619, 0.5918], ["N", 0.1595, 0.6632, 0.5824], ["N", 0.3215, 0.9963, 0.5829], ["N", 0.1632, 0.1631, 0.5813], ["N", 0.3295, 0.5048, 0.5836], ["N", 0.5001, 0.8375, 0.5813], ["N", 0.4956, 0.327, 0.5827], ["N", 0.661, 0.6672, 0.5806], ["N", 0.8348, 0.0014, 0.5779], ["N", 0.6603, 0.1641, 0.5789], ["N", 0.8272, 0.4955, 0.5813], ["N", 0.9934, 0.8266, 0.5793], ["N", 0.9954, 0.3328, 0.5823], ["Ga", 0.1646, 0.6658, 0.5409], ["Ga", 0.3303, 0.9996, 0.5406], ["Ga", 0.1671, 0.1663, 0.5399], ["Ga", 0.333, 0.5014, 0.541], ["Ga", 0.4986, 0.8338, 0.5392], ["Ga", 0.4997, 0.3316, 0.5407], ["Ga", 0.6661, 0.6657, 0.5391], ["Ga", 0.8347, 0.0011, 0.5377], ["Ga", 0.6657, 0.167, 0.5389], ["Ga", 0.8331, 0.4986, 0.5401], ["Ga", 0.9999, 0.8323, 0.5391], ["Ga", 0.9999, 0.3346, 0.5405], ["N", 0.0, 0.5, 0.5261], ["N", 0.1667, 0.8333, 0.5261], ["N", 0.0, 0.0, 0.5261], ["N", 0.1667, 0.3333, 0.5261], ["N", 0.3333, 0.6667, 0.5261], ["N", 0.3333, 0.1667, 0.5261], ["N", 0.5, 0.5, 0.5261], ["N", 0.6667, 0.8333, 0.5261], ["N", 0.5, 0.0, 0.5261], ["N", 0.6667, 0.3333, 0.5261], ["N", 0.8333, 0.6667, 0.5261], ["N", 0.8333, 0.1667, 0.5261], ["Ga", 0.0, 0.5, 0.4846], ["Ga", 0.1667, 0.8333, 0.4846], ["Ga", 0.0, 0.0, 0.4846], ["Ga", 0.1667, 0.3333, 0.4846], ["Ga", 0.3333, 0.6667, 0.4846], ["Ga", 0.3333, 0.1667, 0.4846], ["Ga", 0.5, 0.5, 0.4846], ["Ga", 0.6667, 0.8333, 0.4846], ["Ga", 0.5, 0.0, 0.4846], ["Ga", 0.6667, 0.3333, 0.4846], ["Ga", 0.8333, 0.6667, 0.4846], ["Ga", 0.8333, 0.1667, 0.4846], ["N", 0.1667, 0.6667, 0.4711], ["N", 0.3333, 1.0, 0.4711], ["N", 0.1667, 0.1667, 0.4711], ["N", 0.3333, 0.5, 0.4711], ["N", 0.5, 0.8333, 0.4711], ["N", 0.5, 0.3333, 0.4711], ["N", 0.6667, 0.6667, 0.4711], ["N", 0.8333, 1.0, 0.4711], ["N", 0.6667, 0.1667, 0.4711], ["N", 0.8333, 0.5, 0.4711], ["N", 0.0, 0.8333, 0.4711], ["N", 1.0, 0.3333, 0.4711], ["Ga", 0.1667, 0.6667, 0.4296], ["Ga", 0.3333, 1.0, 0.4296], ["Ga", 0.1667, 0.1667, 0.4296], ["Ga", 0.3333, 0.5, 0.4296], ["Ga", 0.5, 0.8333, 0.4296], ["Ga", 0.5, 0.3333, 0.4296], ["Ga", 0.6667, 0.6667, 0.4296], ["Ga", 0.8333, 1.0, 0.4296], ["Ga", 0.6667, 0.1667, 0.4296], ["Ga", 0.8333, 0.5, 0.4296], ["Ga", 0.0, 0.8333, 0.4296], ["Ga", 1.0, 0.3333, 0.4296], ["N", 0.0, 0.5, 0.416], ["N", 0.1667, 0.8333, 0.416], ["N", 0.0, 0.0, 0.416], ["N", 0.1667, 0.3333, 0.416], ["N", 0.3333, 0.6667, 0.416], ["N", 0.3333, 0.1667, 0.416], ["N", 0.5, 0.5, 0.416], ["N", 0.6667, 0.8333, 0.416], ["N", 0.5, 0.0, 0.416], ["N", 0.6667, 0.3333, 0.416], ["N", 0.8333, 0.6667, 0.416], ["N", 0.8333, 0.1667, 0.416], ["Ga", 0.0, 0.5, 0.3745], ["Ga", 0.1667, 0.8333, 0.3745], ["Ga", 0.0, 0.0, 0.3745], ["Ga", 0.1667, 0.3333, 0.3745], ["Ga", 0.3333, 0.6667, 0.3745], ["Ga", 0.3333, 0.1667, 0.3745], ["Ga", 0.5, 0.5, 0.3745], ["Ga", 0.6667, 0.8333, 0.3745], ["Ga", 0.5, 0.0, 0.3745], ["Ga", 0.6667, 0.3333, 0.3745], ["Ga", 0.8333, 0.6667, 0.3745], ["Ga", 0.8333, 0.1667, 0.3745], ["N", 0.1667, 0.6667, 0.361], ["N", 0.3333, 1.0, 0.361], ["N", 0.1667, 0.1667, 0.361], ["N", 0.3333, 0.5, 0.361], ["N", 0.5, 0.8333, 0.361], ["N", 0.5, 0.3333, 0.361], ["N", 0.6667, 0.6667, 0.361], ["N", 0.8333, 1.0, 0.361], ["N", 0.6667, 0.1667, 0.361], ["N", 0.8333, 0.5, 0.361], ["N", 0.0, 0.8333, 0.361], ["N", 1.0, 0.3333, 0.361], ["H", 0.3333, 1.0, 0.3394], ["H", 0.1667, 0.1667, 0.3394], ["H", 0.3333, 0.5, 0.3394], ["H", 0.5, 0.8333, 0.3394], ["H", 0.6667, 0.6667, 0.3394], ["H", 0.6667, 0.1667, 0.3394], ["H", 0.8333, 0.5, 0.3394], ["H", 0.0, 0.8333, 0.3394], ["H", 1.0, 0.3333, 0.3394], ["Ga", 0.0062, 0.5098, 0.0002], ["Ga", 0.1768, 0.846, 0.9952], ["Ga", 0.001, 0.9969, 0.0014], ["Ga", 0.1648, 0.3328, 0.003], ["Ga", 0.3341, 0.6619, 0.9951], ["Ga", 0.3512, 0.1773, 0.9995], ["Ga", 0.5055, 0.5005, 0.0008], ["Ga", 0.6737, 0.8458, 0.0023], ["Ga", 0.5047, 0.0024, 0.0015], ["Ga", 0.683, 0.3376, 0.9993], ["Ga", 0.8348, 0.667, 0.0009], ["Ga", 0.846, 0.1758, 0.0019], ["N", 0.178, 0.6793, 0.0106], ["N", 0.3384, 0.0055, 0.013], ["N", 0.1746, 0.1683, 0.0115], ["N", 0.3339, 0.5004, 0.0132], ["N", 0.4982, 0.83, 0.0123], ["N", 0.5155, 0.3385, 0.0143], ["N", 0.6678, 0.674, 0.0133], ["N", 0.8398, 0.0044, 0.0164], ["N", 0.6729, 0.1648, 0.0143], ["N", 0.8402, 0.5046, 0.0153], ["N", 0.008, 0.8328, 0.0127], ["N", 0.0079, 0.345, 0.0154], ["Ga", 0.169, 0.6695, 0.0531], ["Ga", 0.3328, 0.9998, 0.0545], ["Ga", 0.168, 0.1666, 0.0547], ["Ga", 0.3337, 0.5015, 0.0547], ["Ga", 0.4986, 0.8318, 0.0544], ["Ga", 0.5028, 0.3339, 0.055], ["Ga", 0.6669, 0.6676, 0.0549], ["Ga", 0.8337, 0.0005, 0.0564], ["Ga", 0.6674, 0.1668, 0.0552], ["Ga", 0.8338, 0.4997, 0.0554], ["Ga", 0.0017, 0.8321, 0.0544], ["Ga", 0.0005, 0.3353, 0.056], ["N", 0.0, 0.5, 0.0686], ["N", 0.1667, 0.8333, 0.0686], ["N", 0.0, 0.0, 0.0686], ["N", 0.1667, 0.3333, 0.0686], ["N", 0.3333, 0.6667, 0.0686], ["N", 0.3333, 0.1667, 0.0686], ["N", 0.5, 0.5, 0.0686], ["N", 0.6667, 0.8333, 0.0686], ["N", 0.5, 0.0, 0.0686], ["N", 0.6667, 0.3333, 0.0686], ["N", 0.8333, 0.6667, 0.0686], ["N", 0.8333, 0.1667, 0.0686], ["Ga", 0.0, 0.5, 0.1101], ["Ga", 0.1667, 0.8333, 0.1101], ["Ga", 0.0, 0.0, 0.1101], ["Ga", 0.1667, 0.3333, 0.1101], ["Ga", 0.3333, 0.6667, 0.1101], ["Ga", 0.3333, 0.1667, 0.1101], ["Ga", 0.5, 0.5, 0.1101], ["Ga", 0.6667, 0.8333, 0.1101], ["Ga", 0.5, 0.0, 0.1101], ["Ga", 0.6667, 0.3333, 0.1101], ["Ga", 0.8333, 0.6667, 0.1101], ["Ga", 0.8333, 0.1667, 0.1101], ["N", 0.1667, 0.6667, 0.1237], ["N", 0.3333, 1.0, 0.1237], ["N", 0.1667, 0.1667, 0.1237], ["N", 0.3333, 0.5, 0.1237], ["N", 0.5, 0.8333, 0.1237], ["N", 0.5, 0.3333, 0.1237], ["N", 0.6667, 0.6667, 0.1237], ["N", 0.8333, 1.0, 0.1237], ["N", 0.6667, 0.1667, 0.1237], ["N", 0.8333, 0.5, 0.1237], ["N", 0.0, 0.8333, 0.1237], ["N", 1.0, 0.3333, 0.1237], ["Ga", 0.1667, 0.6667, 0.1652], ["Ga", 0.3333, 1.0, 0.1652], ["Ga", 0.1667, 0.1667, 0.1652], ["Ga", 0.3333, 0.5, 0.1652], ["Ga", 0.5, 0.8333, 0.1652], ["Ga", 0.5, 0.3333, 0.1652], ["Ga", 0.6667, 0.6667, 0.1652], ["Ga", 0.8333, 1.0, 0.1652], ["Ga", 0.6667, 0.1667, 0.1652], ["Ga", 0.8333, 0.5, 0.1652], ["Ga", 0.0, 0.8333, 0.1652], ["Ga", 1.0, 0.3333, 0.1652], ["N", 0.0, 0.5, 0.1787], ["N", 0.1667, 0.8333, 0.1787], ["N", 0.0, 0.0, 0.1787], ["N", 0.1667, 0.3333, 0.1787], ["N", 0.3333, 0.6667, 0.1787], ["N", 0.3333, 0.1667, 0.1787], ["N", 0.5, 0.5, 0.1787], ["N", 0.6667, 0.8333, 0.1787], ["N", 0.5, 0.0, 0.1787], ["N", 0.6667, 0.3333, 0.1787], ["N", 0.8333, 0.6667, 0.1787], ["N", 0.8333, 0.1667, 0.1787], ["Ga", 0.0, 0.5, 0.2202], ["Ga", 0.1667, 0.8333, 0.2202], ["Ga", 0.0, 0.0, 0.2202], ["Ga", 0.1667, 0.3333, 0.2202], ["Ga", 0.3333, 0.6667, 0.2202], ["Ga", 0.3333, 0.1667, 0.2202], ["Ga", 0.5, 0.5, 0.2202], ["Ga", 0.6667, 0.8333, 0.2202], ["Ga", 0.5, 0.0, 0.2202], ["Ga", 0.6667, 0.3333, 0.2202], ["Ga", 0.8333, 0.6667, 0.2202], ["Ga", 0.8333, 0.1667, 0.2202], ["N", 0.1667, 0.6667, 0.2338], ["N", 0.3333, 1.0, 0.2338], ["N", 0.1667, 0.1667, 0.2338], ["N", 0.3333, 0.5, 0.2338], ["N", 0.5, 0.8333, 0.2338], ["N", 0.5, 0.3333, 0.2338], ["N", 0.6667, 0.6667, 0.2338], ["N", 0.8333, 1.0, 0.2338], ["N", 0.6667, 0.1667, 0.2338], ["N", 0.8333, 0.5, 0.2338], ["N", 0.0, 0.8333, 0.2338], ["N", 1.0, 0.3333, 0.2338], ["H", 0.3333, 1.0, 0.2554], ["H", 0.1667, 0.1667, 0.2554], ["H", 0.3333, 0.5, 0.2554], ["H", 0.5, 0.8333, 0.2554], ["H", 0.6667, 0.6667, 0.2554], ["H", 0.6667, 0.1667, 0.2554], ["H", 0.8333, 0.5, 0.2554], ["H", 0.0, 0.8333, 0.2554], ["H", 1.0, 0.3333, 0.2554], ["O", 0.3485, 0.0424, 0.8564], ["O", 0.098, 0.3492, 0.8475], ["Be", 0.3863, 0.0457, 0.946], ["O", 0.4875, 0.2309, 0.7644], ["Si", 0.1856, 0.1779, 0.9031], ["Be", 0.4101, 0.109, 0.6534], ["O", 0.0747, 0.2269, 0.8956], ["O", 0.3128, 0.1729, 0.6408], ["O", 0.6021, 0.5456, 0.8693], ["O", 0.7728, 0.6057, 0.9659], ["Be", 0.6356, 0.3025, 0.7521], ["Si", 0.9617, 0.6923, 0.7872], ["Be", 0.6517, 0.6273, 0.6426], ["O", 0.1548, 0.2925, 0.6322], ["O", 0.4122, 0.1911, 0.9612], ["Si", 0.6735, 0.2527, 0.6948], ["O", 0.9476, 0.1823, 0.9696], ["Si", 0.1321, 0.8881, 0.9243], ["Si", 0.8169, 0.3875, 0.8027], ["Be", 0.6612, 0.6622, 0.7884], ["O", 0.2885, 0.7504, 0.7873], ["Si", 0.4259, 0.3266, 0.9426], ["O", 0.6588, 0.0876, 0.9194], ["Be", 0.1279, 0.1225, 0.7356], ["Be", 0.7542, 0.5161, 0.7058], ["Si", 0.3513, 0.9651, 0.8858], ["O", 0.9424, 0.5456, 0.7957], ["Si", 0.6656, 0.1266, 0.6445], ["O", 0.2748, 0.965, 0.7769], ["O", 0.6588, 0.8138, 0.7819], ["O", 0.7832, 0.0779, 0.7649], ["O", 0.7023, 0.3981, 0.8205], ["Si", 0.3904, 0.6544, 0.9251], ["Be", 0.0472, 0.0934, 0.8159], ["O", 0.832, 0.4968, 0.9223], ["O", 0.7284, 0.0033, 0.8215], ["O", 0.27, 0.6755, 0.8416], ["O", 0.9306, 0.935, 0.6284], ["Be", 0.1779, 0.9539, 0.8055], ["O", 0.433, 0.2947, 0.8295], ["O", 0.5099, 0.7623, 0.7293], ["O", 0.039, 0.8184, 0.8108], ["O", 0.5297, 0.4976, 0.6327], ["Si", 0.9991, 0.2125, 0.8657], ["O", 0.5864, 0.5723, 0.8166], ["O", 0.3026, 0.6426, 0.8967], ["Si", 0.2296, 0.802, 0.7633], ["Si", 0.0699, 0.3603, 0.814], ["Be", 0.8865, 0.8247, 0.812], ["O", 0.5052, 0.0821, 0.6308], ["O", 0.2732, 0.2729, 0.9294], ["O", 0.0968, 0.8245, 0.6338], ["O", 0.342, 0.7831, 0.6293], ["O", 0.4508, 0.443, 0.9654], ["Si", 0.5869, 0.5263, 0.7311], ["Be", 0.84, 0.4215, 0.6509], ["O", 0.182, 0.4951, 0.7984], ["Si", 0.5815, 0.5383, 0.9035], ["O", 0.7422, 0.1836, 0.6753], ["Si", 0.3366, 0.1113, 0.7572], ["O", 0.7969, 0.9346, 0.6906], ["O", 0.9765, 0.5039, 0.6366], ["O", 0.9698, 0.0765, 0.8468], ["O", 0.3548, 0.7325, 0.6836], ["Be", 0.674, 0.8885, 0.668], ["O", 0.9855, 0.7608, 0.9326], ["O", 0.0059, 0.5087, 0.9622], ["O", 0.9268, 0.8193, 0.6775], ["O", 0.7401, 0.3091, 0.9648], ["O", 0.676, 0.4448, 0.7343], ["Si", 0.2759, 0.3984, 0.7137], ["O", 0.5414, 0.3866, 0.9173], ["O", 0.5703, 0.943, 0.6611], ["O", 0.6987, 0.6255, 0.7054], ["O", 0.6753, 0.2114, 0.7274], ["O", 0.904, 0.31, 0.9233], ["O", 0.8423, 0.1778, 0.8749], ["O", 0.2862, 0.7898, 0.7323], ["O", 0.2208, 0.9194, 0.9553], ["O", 0.5795, 0.6026, 0.7589], ["Be", 0.7483, 0.7609, 0.6859], ["O", 0.46, 0.5627, 0.9155], ["O", 0.1941, 0.8466, 0.8971], ["Si", 0.6183, 0.6627, 0.8461], ["O", 0.1594, 0.2822, 0.7355], ["O", 0.2642, 0.5359, 0.719], ["O", 0.7295, 0.664, 0.9147], ["O", 0.9061, 0.3173, 0.814], ["O", 0.918, 0.9693, 0.7977], ["O", 0.8595, 0.0443, 0.9201], ["O", 0.6536, 0.7446, 0.6598], ["Be", 0.5752, 0.4148, 0.8236], ["Si", 0.7701, 0.9775, 0.7906], ["Si", 0.3562, 0.7065, 0.7171], ["O", 0.088, 0.236, 0.7978], ["O", 0.5198, 0.815, 0.9263], ["Si", 0.9529, 0.8147, 0.6427], ["O", 0.2627, 0.3391, 0.6819], ["O", 0.7536, 0.308, 0.7724], ["O", 0.1868, 0.0781, 0.8221], ["Si", 0.9614, 0.9765, 0.6914], ["O", 0.061, 0.7395, 0.7592], ["O", 0.812, 0.6643, 0.6329], ["Be", 0.3824, 0.0562, 0.6985], ["O", 0.7776, 0.8, 0.8401], ["O", 0.4306, 0.4248, 0.7213], ["O", 0.0143, 0.9954, 0.7229], ["O", 0.7561, 0.0782, 0.626], ["Si", 0.2066, 0.2276, 0.6559], ["O", 0.5109, 0.1925, 0.6841], ["O", 0.7187, 0.3004, 0.6328], ["Si", 0.8759, 0.0332, 0.9533], ["Si", 0.3763, 0.7266, 0.8669], ["Be", 0.8101, 0.9611, 0.8406], ["Si", 0.3177, 0.1634, 0.8454], ["Si", 0.5869, 0.9611, 0.9414], ["O", 0.3396, 0.9582, 0.6715], ["O", 0.5169, 0.7181, 0.8572], ["O", 0.819, 0.6991, 0.7877], ["Si", 0.8311, 0.6334, 0.934], ["O", 0.437, 0.8894, 0.876], ["O", 0.4048, 0.0632, 0.9135], ["O", 0.2702, 0.2099, 0.8739], ["O", 0.4853, 0.9901, 0.9618], ["O", 0.7031, 0.9544, 0.9644], ["Be", 0.7513, 0.1868, 0.7553], ["O", 0.2114, 0.1455, 0.7642], ["O", 0.0793, 0.0917, 0.6712], ["Si", 0.8697, 0.406, 0.9437], ["O", 0.3235, 0.6265, 0.9567], ["O", 0.9396, 0.942, 0.9649], ["O", 0.1138, 0.0188, 0.9142], ["Be", 0.5737, 0.744, 0.7555], ["Si", 0.395, 0.8513, 0.6602], ["Be", 0.169, 0.258, 0.7703], ["O", 0.3112, 0.0616, 0.7246], ["Si", 0.8186, 0.1609, 0.9086], ["Be", 0.2505, 0.6426, 0.8105], ["O", 0.7743, 0.4219, 0.6849]]}, "definitions": "The barrier for holes is the channel's valence edge less the insulator's, and that for electrons is the insulator's conduction edge less the channel's. By our own rule, the glass's valence edge passes over one filled level for every 20 anions, which in oxides usually puts it 0.2 to 0.7 eV under the highest, and with nitrogen can put it further. Its conduction edge passes over up to as many empty levels that are spread over fewer than ten atoms.", "run_times": ["r²SCAN and HSE06 on the channel's crystal (4 atoms): 11 s on 16 vCPUs (Intel Xeon).", "melt, quench and vibrations of the glass with PET-MAD, 6 runs (125 atoms): 1,884 to 1,982 s each on 4 vCPUs (AMD EPYC).", "r²SCAN relaxation of the glass in the DFT code, 6 runs (125 atoms): 118 to 364 s each on 16 vCPUs (AMD EPYC).", "levels of the glass in the DFT code, once with HSE06 and twice with dielectric-dependent PBE0, 6 runs (125 atoms): 246 to 397 s each on 16 vCPUs (AMD EPYC, Intel Xeon).", "melt and quench of the insulator on the channel with PET-MAD, 10 runs (307 atoms): 826 to 3,410 s each on 16 vCPUs (AMD EPYC, Intel Xeon).", "r²SCAN relaxation of the stack in the DFT code, 10 runs (397 atoms): 290 to 1,645 s each on 16 vCPUs (AMD EPYC, Intel Xeon)."]}